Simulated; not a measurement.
{"formula": "HgCdSeS", "space_group": "R3m", "property": "point defect", "of": {"defect": "V on Cd's site"}, "method": {"name": "r²SCAN+rVV10 supercell at one k-point, searched from several starting structures in PBEsol, corrected for its size, and set against HSE06's band edges", "program": "VASP 6.6.1, with our DFT code for the band edges and the permittivity, and pydefect 0.10.1 for the correction", "known_error": "Twenty-nine levels of Ti to Cu, nearly all in tetrahedral semiconductors, were 0.2 eV from measured ones on average, but both in gaps of over 3.5 eV were 0.8 too high; formation energies were 0.5 eV off for Schottky and Frenkel pairs, nearly all in halides, and a like calculation of neutral oxygen vacancies was 0.8 eV off."}, "notes": ["Where V has a partly filled d or f shell, its levels are less sure, since r²SCAN misplaces such a shell.", "Only the nearest neighbours are listed, so longer bonds may be left out.", "The remaining notes are on the crystal's structure and ground state.", "The ground state's two gaps alone don't show whether spin–orbit coupling has inverted the bands."], "caution": "Some of these results are doubtful; see the notes after them.", "values": {"host_band_gap_eV": 0.69, "stable_charges": [1, 0], "further_charges_may_be_stable": true, "transition_levels": [{"charges": "+1/0", "above_valence_band_eV": null, "below_conduction_band_eV": null}], "formation_energy_with_fermi_level_at_valence_band_top_eV": {"+3": 0.75, "+2": 0.64, "+1": 0.49, "0": null}, "formation_energy_with_fermi_level_in_mid_gap_eV": 0.84, "growth_for_these_energies": {"favours_the_defect": "most", "chemical_potentials_from_elements_at_0_K_eV": {"V": -2.25, "Cd": -0.95}, "in_equilibrium_with": ["the phases into which the crystal would decompose, in its place", "elemental Hg", "solid CdS from the Materials Project", "solid HgSe from the Materials Project", "solid CdSe from the Materials Project", "solid V₃S₄ from the Materials Project"]}, "unpaired_electrons": {"+1": 2}}, "structure": {"cell": {"a": 4.239, "c": 20.782}, "sites": [["Hg", "3a", 0, 0, 0], ["Cd", "3a", 0, 0, 0.4917], ["Se", "3a", 0, 0, 0.6192], ["S", "3a", 0, 0, 0.1227]], "relaxed_in": "r²SCAN+rVV10", "starting_structure": "a calculated one from the Alexandria database"}, "ground_state": {"method": "r²SCAN+rVV10", "program": "our DFT code", "energy_above_hull_meV_per_atom": 37, "magnetic_order": "none"}, "notes_on_the_results": {"notes": ["Charges from +3 to −1 were calculated, in a supercell of 48 atoms whose images lie 11.2 Å apart. There, at one mean-value k-point, away from Γ, VASP relaxed 29 defect structures with PBEsol, and then, with r²SCAN+rVV10, the best at each charge that the defect held. A relaxation stops, often at its first step in the second functional, once it is predicted to gain under 4 meV more in the first or 8 meV in the second, and that gain is counted. One that runs out of steps may have up to 50 meV left. The size correction (after Kumagai and Oba) uses a static permittivity of 13.1 to 15.6 by axis, from our DFT code's perturbation theory with r²SCAN. That functional gives this crystal a direct gap of only 0.21 eV, so the permittivity is a rough one, from a coarse k-mesh that avoids the points of high symmetry.", "Aligned by the mean electrostatic potential, HSE06's valence-band top lies 0.26 eV below r²SCAN+rVV10's, and its conduction-band bottom 0.28 eV above r²SCAN+rVV10's, whose gap is 0.16 eV with the supercell's settings. These values leave out spin–orbit coupling, which narrows the ground state's gap by 0.08 eV. Unless it is said below, a deep level stays put while those edges move, so its depth changes by that edge's shift.", "The level (+1/0) isn't given: a further electron may well be held like the one before it, but this method can't show how deeply. It isn't known whether the defect can turn negative.", "At a charge of +1, with two unpaired electrons and 90% of the atoms' spin on one V, it has 3 S at 2.35 Å and 1 Se at 2.45 Å, where Cd had 3 S at 2.56 Å and 1 Se at 2.65 Å.", "These energies put the crystal 37 meV per atom above its competing phases of other formulas, so it is taken as level with them, which narrows the chemical potentials' range or fixes them.", "These further numbers aren't settled. By r²SCAN+rVV10's own states, at +3, +2, +1, 0 and −1, (+1/0) lies 0.29 eV inside the conduction band.", "These numbers aren't settled, and are only for information. With the Fermi level at the valence-band top, the formation energy came out at 1.18 eV or less at a charge of 0. A bound isn't a run's energy, but that of the next charge with a weakly bound carrier added.", "With the Fermi level at the valence-band top, the formation energy is 3.43 eV at a charge of −1. By these runs that charge is never stable, and in a larger cell the defect may not keep it.", "The remaining notes are on the crystal's structure and ground state.", "In r²SCAN+rVV10, a gap as narrow as this crystal's is often half the real one, or less."]}, "run_times": {"this_property": ["Our DFT code, r²SCAN single point, 2 runs (4 atoms): 6 s (108 k-points) and 12 s (392 k-points) on 4 vCPUs (AMD EPYC).", "Our DFT code, r²SCAN single point with band energies, 4 runs (4 atoms, 242 k-points): from 7 s (bands at 12 k-points) to 20 s (bands at 150 k-points) on 4 vCPUs (AMD EPYC), summing to 45 s.", "Our DFT code, HSE06 single point with band energies, 2 runs (4 atoms, 196 k-points): 29 s (bands at 1 k-point) and 58 s (bands at 3 k-points) on 16 vCPUs (AMD EPYC).", "Our DFT code, r²SCAN single point with band energies (4 atoms, 196 k-points, bands at 4 k-points): 8 s on 4 vCPUs (Intel Xeon Platinum 8488C).", "Our DFT code, r²SCAN DFPT permittivity and Born charges with their ground state (4 atoms, 108 k-points): 4.6 min on 4 vCPUs (Intel Xeon Platinum 8259CL).", "Our DFT code, r²SCAN DFPT Γ-point phonons with their ground state (4 atoms, 108 k-points): 3.9 min on 4 vCPUs (Intel Xeon 6975P-C).", "pydefect, finite-size charge corrections, 29 runs: 2 to 3 s each on 4 vCPUs (AMD EPYC), summing to 73 s.", "Its runs, timed or not, include those on the perfect crystal, and any on an element, but not those behind its hull of competing phases."]}}